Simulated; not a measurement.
{"formula": "LiV2O6H", "space_group": "C2/c", "property": "electric field gradients and quadrupole couplings", "method": {"name": "r²SCAN", "program": "dft", "known_error": "In our tests on 74 crystals, 83 quadrupole couplings of various elements lay typically 10% from the measured ones, and within 25% four times in five, though small ones can be far off."}, "notes": ["The gradients are for atoms at rest. Vzz is the tensor's principal value of largest size. A coupling is the size of eQVzz/h, for the isotope's tabulated quadrupole moment Q (Stone, IAEA, INDC(NDS)-0833, 2021). A site's number counts its element's sites in the structure's order.", "Our tests had no ²H. Where water or a CH₃, NH₃ or NH₄ group turns, a measured coupling is an average, and can be far smaller.", "The remaining notes are on the crystal's structure and ground state.", "In a chromate or an alkali metal's vanadate, the gap in r²SCAN can be too wide, as four were by 15 to 23% in our tests."], "caution": "Some of these results are doubtful; see the notes after them.", "values": {"sites": {"Li": {"Vzz_1e21_V_per_m2": -0.097, "asymmetry": 0.55, "isotope": "7Li", "quadrupole_coupling_size_MHz": 0.093, "highest_NQR_line_MHz": 0.049}, "V": {"Vzz_1e21_V_per_m2": -3.38, "asymmetry": 0.59, "Vzz_axis": "towards a neighbouring O", "isotope": "51V", "quadrupole_coupling_size_MHz": 4.25, "highest_NQR_line_MHz": 0.879}, "O1": {"Vzz_1e21_V_per_m2": 5.45, "asymmetry": 0.84, "isotope": "17O", "quadrupole_coupling_size_MHz": 3.37, "highest_NQR_line_MHz": 0.915}, "O2": {"Vzz_1e21_V_per_m2": -1.44, "asymmetry": 0.25, "isotope": "17O", "quadrupole_coupling_size_MHz": 0.893, "highest_NQR_line_MHz": 0.265}, "O3": {"Vzz_1e21_V_per_m2": 4.22, "asymmetry": 0.35, "isotope": "17O", "quadrupole_coupling_size_MHz": 2.61, "highest_NQR_line_MHz": 0.767}, "H": {"Vzz_1e21_V_per_m2": 0.64, "asymmetry": 0.22, "isotope": "2H", "quadrupole_coupling_size_MHz": 0.044, "highest_NQR_line_MHz": 0.035}}}, "structure": {"cell": {"a": 9.751, "b": 9.087, "c": 5.718, "beta": 106.91}, "sites": [["Li", "4e", 0, 0.1178, 0.25], ["V", "8f", 0.2191, 0.406, 0.2386], ["O", "8f", 0.0982, 0.097, 0.6683], ["O", "8f", 0.1551, 0.2403, 0.2083], ["O", "8f", 0.156, 0.4992, 0.9563], ["H", "4e", 0, 0.8811, 0.25]], "relaxed_in": "r²SCAN", "starting_structure": "a calculated one from the Alexandria database"}, "ground_state": {"method": "r²SCAN", "program": "dft", "energy_above_hull_meV_per_atom": 41, "magnetic_order": "none"}, "notes_on_the_results": {"notes": ["By Löwdin's projections, V's d orbitals hold 3.24 electrons, and dxy + dx²−y² − (dxz + dyz)/2 − dz² is −0.22, with z along the axis of Vzz. These counts move charge from anions to cations, so they compare only between sites with like neighbours, and to about 0.03 electron. A positive imbalance makes Vzz more positive, but uneven p orbitals, which aren't counted, often outweigh it.", "Where the asymmetry is near 1, Vzz's sign and axis say little."]}, "run_times": {"this_property": ["r²SCAN single point with electric field gradients (20 atoms, 180 k-points): 7 s on 16 vCPUs (Intel Xeon).", "r²SCAN single point (20 atoms, 180 k-points): 12 s on 16 vCPUs (Intel Xeon).", "Together these used 5.1 vCPU-minutes."]}}